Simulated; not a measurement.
{"formula": "CsRbAuAs", "space_group": "Ama2", "property": "band gap", "method": {"name": "HSE06, without phonons or spin–orbit coupling, but for the values that name the coupling", "program": "dft", "known_error": "In our tests on 150 semiconductors to which it gave 1 to 4 eV, HSE06 missed the measured gap by 0.3 eV on average, and was up to about 1 eV too narrow in ionic ones."}, "notes": ["The change that spin–orbit coupling makes to the gap is from HSE06 made self-consistent with it.", "In our tests on 16 gaps under 4 eV, HSE06 with the coupling was 0.2 eV narrower than measured on average, and it can be 1 eV narrower in an ionic crystal."], "caution": "The crystal's structure or ground state is in some doubt; see the notes after the results.", "structure": {"cell": {"a": 6.514, "b": 7.768, "c": 10.679}, "sites": [["Cs", "4b", 0.25, 0.1531, 0], ["Rb", "4b", 0.25, 0.1553, 0.3408], ["Au", "4a", 0, 0, 0.6754], ["As", "4b", 0.25, 0.2436, 0.6671]], "relaxed_in": "r²SCAN+rVV10", "starting_structure": "a calculated one from the Open Quantum Materials Database"}, "values": {"band_gap_eV": 1.6, "gap_type": "direct", "valence_top_at": "Γ", "conduction_bottom_at": "Γ", "least_direct_gap_eV": 1.6, "band_gap_with_spin_orbit_eV": 1.53, "least_direct_gap_with_spin_orbit_eV": 1.53}, "ground_state": {"method": "r²SCAN+rVV10", "program": "dft", "energy_above_hull_meV_per_atom": 7, "band_gap_eV": 1.26, "band_gap_with_spin_orbit_eV": 1.19, "magnetic_order": "none"}, "notes_on_the_results": {"notes": ["The remaining notes are on the crystal's structure and ground state.", "Another structure of this formula, one from OQMD in space group P2_1/m, lies 5 meV per atom below the crystal."]}, "run_times": {"this_property": ["HSE06 single point with band energies (8 atoms, 64 k-points, bands at 1 k-point): 30 s on 16 vCPUs (Intel Xeon).", "HSE06 single point (8 atoms, 3×3×3 k-mesh): 13 s on 16 vCPUs (Intel Xeon).", "HSE06+SOC single point (8 atoms, 3×3×3 k-mesh): 1.8 min on 16 vCPUs (Intel Xeon).", "Together these used 39 vCPU-minutes."]}}